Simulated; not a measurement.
{"material": "amorphous Nb₀.₅Sn₀.₅O₁.₃₇N₀.₅₉ on GaN", "family": "amorphous insulators on GaN and silicon carbide", "design": {"channel": "GaN", "host": "Sn", "guest": "Nb", "share": 0.5, "nitrogen": 0.3}, "what": "one cell of amorphous Nb₀.₅Sn₀.₅O₁.₃₇N₀.₅₉", "formula": "Nb18Sn18N22O48", "method": "Quenched from the melt with the learned potential PET-MAD, which also gave the vibrations, and relaxed with its cell in r²SCAN (our DFT code). The gap with vibrations is from one snapshot, so its difference from the gap at rest is noisy. A gap is at Γ. It passes over one filled level for every 20 anions, and up to as many empty ones that are spread over fewer than ten atoms. The optical permittivity is from r²SCAN in VASP.", "check_against_measurements": {"summary": "Barriers for holes were compared with 18 photoemission values from three groups, mostly of simple oxides on GaN. A change of insulator within one group's values was 0.63 eV off, against 1.03 eV for predicting no change, but among the metal oxides alone it was hardly better than predicting no change. Barriers for electrons failed the same check (1.6 eV off, no better than no change), and oxynitrides, the interface's own dipole and the other properties are unchecked.", "properties": {"barrier for holes": {"bar": "missed, with an error in a change of 0.63 eV, where 0.5 was allowed and predicting no change gives 1.03", "least_change_taken_as_resolved": "0.65 eV"}}, "failed": {"barrier for electrons": "an error in a change of 1.63 eV, against a bar of 0.50 and 1.60 for predicting no change"}}, "known_limit": "Against 12 measured cases on GaN and SiC, ten of this method's conduction edges were within about 0.8 eV, as often high as low. MgO's was about 3 eV too low, and that of an oxide of Al and Ti 1.5 eV too high. So a change in the barrier for electrons between insulators was no better than predicting none.", "caveats": ["By our own rule, a cell is partly crystallised if its cations' strongest Bragg peak is over half a perfect crystal's. Glassy ones have 0.15 to 0.4 of it, and some lie between.", "The hybrid's gaps of these glasses can miss those of real films by about 2 eV either way. Silica's is 9.9 eV against a measured 8.9 (Afanas'ev and Stesmans, 2000), and MgO's barriers on GaN are 2.3 eV for holes and 0.1 for electrons, against a measured 1.2 and 2.8 (Supardan and colleagues, 2019)."], "quench_ps": 14.7, "partly_crystallised": false, "gap_ev": {"r2scan": 2.324, "hse06": 3.097, "dielectric_dependent_pbe0": 3.397, "dielectric_dependent_pbe0_with_vibrations": 3.123}, "cations": {"Nb": {"anions_around": 5.778, "median_bond_angstrom": 2.019}, "Sn": {"anions_around": 5.0, "median_bond_angstrom": 2.097}}, "largest_force_left_ev_angstrom": 0.067, "structure_from_learned_potential": {"lattice_angstrom": [[11.639, 0.0, 0.0], [0.0, 11.639, 0.0], [0.0, 0.0, 11.639]], "sites_fractional": [["Nb", 0.3335, 0.2747, 0.5549], ["O", 0.1688, 0.1706, 0.9289], ["O", 0.6413, 0.9381, 0.8166], ["Nb", 0.8798, 0.7383, 0.3587], ["O", 0.5966, 0.6935, 0.8363], ["O", 0.8984, 0.6821, 0.8332], ["N", 0.0208, 0.0358, 0.5523], ["Sn", 0.9713, 0.9436, 0.2044], ["O", 0.7654, 0.7661, 0.9869], ["O", 0.3753, 0.6405, 0.7487], ["O", 0.5207, 0.4234, 0.8852], ["O", 0.102, 0.3903, 0.8221], ["O", 0.3322, 0.9411, 0.2033], ["N", 0.6965, 0.2903, 0.0392], ["Sn", 0.3571, 0.7267, 0.5836], ["Nb", 0.8436, 0.2652, 0.7653], ["Sn", 0.4352, 0.7686, 0.8597], ["O", 0.7174, 0.9366, 0.5365], ["Nb", 0.6384, 0.3716, 0.6179], ["Sn", 0.743, 0.1726, 0.1612], ["N", 0.4431, 0.6276, 0.996], ["Nb", 0.9399, 0.0125, 0.7022], ["Sn", 0.2165, 0.0632, 0.2059], ["O", 0.3609, 0.1831, 0.7074], ["O", 0.8655, 0.9174, 0.3437], ["O", 0.9604, 0.3009, 0.4262], ["O", 0.1707, 0.4378, 0.1114], ["Sn", 0.0082, 0.4751, 0.2038], ["N", 0.2794, 0.8741, 0.5098], ["O", 0.5861, 0.5124, 0.6704], ["N", 0.367, 0.9834, 0.9402], ["O", 0.2376, 0.5974, 0.5481], ["Nb", 0.5585, 0.9893, 0.9634], ["Nb", 0.3283, 0.1407, 0.8602], ["N", 0.5353, 0.8368, 0.0005], ["Sn", 0.6495, 0.0272, 0.6636], ["O", 0.3986, 0.8511, 0.7063], ["N", 0.3326, 0.416, 0.6905], ["N", 0.9424, 0.5711, 0.3463], ["Sn", 0.8166, 0.4266, 0.0289], ["Nb", 0.3457, 0.0062, 0.62], ["O", 0.3555, 0.3266, 0.4009], ["Nb", 0.2662, 0.803, 0.2623], ["Sn", 0.5631, 0.756, 0.3506], ["Sn", 0.1011, 0.5944, 0.4404], ["Sn", 0.7127, 0.004, 0.3821], ["O", 0.144, 0.4637, 0.3261], ["Nb", 0.9269, 0.7147, 0.0235], ["N", 0.6669, 0.2722, 0.7602], ["N", 0.0021, 0.5362, 0.5828], ["Sn", 0.1506, 0.8914, 0.8566], ["Sn", 0.0473, 0.2101, 0.5409], ["Nb", 0.9805, 0.6985, 0.6935], ["O", 0.2577, 0.5113, 0.9262], ["Sn", 0.2749, 0.3711, 0.2609], ["O", 0.323, 0.3074, 0.9175], ["N", 0.1742, 0.3245, 0.5693], ["O", 0.392, 0.7308, 0.315], ["O", 0.0776, 0.841, 0.703], ["O", 0.5986, 0.6847, 0.1956], ["N", 0.9481, 0.5557, 0.0555], ["O", 0.8206, 0.3413, 0.6182], ["N", 0.5186, 0.6969, 0.5152], ["N", 0.8029, 0.0976, 0.6986], ["N", 0.1213, 0.9517, 0.3067], ["O", 0.3819, 0.4814, 0.186], ["N", 0.4961, 0.0371, 0.5937], ["N", 0.7079, 0.4744, 0.4878], ["O", 0.8999, 0.0836, 0.1223], ["Sn", 0.8824, 0.4429, 0.4792], ["N", 0.9237, 0.7722, 0.1833], ["O", 0.51, 0.3029, 0.5625], ["O", 0.864, 0.869, 0.7238], ["O", 0.1072, 0.6269, 0.7524], ["O", 0.7784, 0.68, 0.6524], ["O", 0.9838, 0.7662, 0.5041], ["O", 0.694, 0.5461, 0.0182], ["O", 0.8742, 0.3686, 0.1836], ["O", 0.0553, 0.7927, 0.9685], ["O", 0.253, 0.2234, 0.1779], ["O", 0.6562, 0.0436, 0.0754], ["N", 0.7341, 0.7069, 0.4044], ["O", 0.5877, 0.9147, 0.3104], ["O", 0.0193, 0.0115, 0.8573], ["Nb", 0.3887, 0.4885, 0.8158], ["Nb", 0.6092, 0.6798, 0.0395], ["O", 0.8538, 0.393, 0.8637], ["N", 0.3113, 0.8834, 0.9402], ["O", 0.8719, 0.168, 0.9102], ["N", 0.727, 0.1646, 0.329], ["Nb", 0.665, 0.621, 0.5536], ["O", 0.1445, 0.7338, 0.351], ["Nb", 0.1677, 0.3474, 0.9564], ["Nb", 0.5926, 0.281, 0.9085], ["Sn", 0.1072, 0.9003, 0.4812], ["Nb", 0.0041, 0.1303, 0.9866], ["N", 0.4946, 0.1516, 0.9136], ["O", 0.0994, 0.0145, 0.0852], ["O", 0.2776, 0.1235, 0.5114], ["O", 0.9908, 0.2034, 0.7071], ["Nb", 0.3155, 0.5747, 0.0724], ["O", 0.0281, 0.2841, 0.0322], ["O", 0.241, 0.0213, 0.7606], ["Sn", 0.1534, 0.4712, 0.6717], ["Sn", 0.7418, 0.777, 0.8071], ["O", 0.2392, 0.7076, 0.1325]]}, "structure_after_r2scan": {"lattice_angstrom": [[11.876, 0.049, 0.111], [0.049, 11.5, -0.184], [0.111, -0.184, 11.254]], "sites_fractional": [["Nb", 0.3408, 0.26, 0.5412], ["O", 0.1765, 0.1781, 0.9357], ["O", 0.6422, 0.9393, 0.8236], ["Nb", 0.8788, 0.7322, 0.3576], ["O", 0.5888, 0.6928, 0.8335], ["O", 0.8873, 0.6582, 0.826], ["N", 0.0234, 0.0303, 0.5729], ["Sn", 0.9827, 0.942, 0.2098], ["O", 0.7622, 0.761, 0.9864], ["O", 0.3748, 0.6305, 0.7443], ["O", 0.5262, 0.4221, 0.8729], ["O", 0.1124, 0.3908, 0.8294], ["O", 0.3241, 0.966, 0.2331], ["N", 0.6963, 0.2785, 0.0218], ["Sn", 0.3514, 0.71, 0.5788], ["Nb", 0.8429, 0.263, 0.7616], ["Sn", 0.4244, 0.7638, 0.8662], ["O", 0.7601, 0.0072, 0.56], ["Nb", 0.6386, 0.353, 0.5891], ["Sn", 0.7559, 0.1861, 0.1621], ["N", 0.4342, 0.6319, 0.0054], ["Nb", 0.9359, 0.0011, 0.7211], ["Sn", 0.2073, 0.0941, 0.2575], ["O", 0.3744, 0.1672, 0.6941], ["O", 0.8608, 0.9157, 0.3424], ["O", 0.9642, 0.2848, 0.4107], ["O", 0.151, 0.496, 0.0894], ["Sn", 0.0015, 0.4518, 0.1845], ["N", 0.279, 0.8595, 0.4998], ["O", 0.5808, 0.4917, 0.6546], ["N", 0.3613, 0.9893, 0.9457], ["O", 0.2317, 0.5832, 0.5394], ["Nb", 0.5581, 0.9941, 0.9756], ["Nb", 0.3265, 0.1389, 0.8557], ["N", 0.5299, 0.8409, 0.0025], ["Sn", 0.6535, 0.0586, 0.6891], ["O", 0.3824, 0.8412, 0.7065], ["N", 0.3357, 0.4088, 0.6661], ["N", 0.9396, 0.5598, 0.3349], ["Sn", 0.7987, 0.427, 0.0179], ["Nb", 0.3625, 0.9951, 0.6183], ["O", 0.3671, 0.3212, 0.3879], ["Nb", 0.2696, 0.8275, 0.2898], ["Sn", 0.5658, 0.7667, 0.3589], ["Sn", 0.0989, 0.5791, 0.4263], ["Sn", 0.726, 0.0212, 0.3906], ["O", 0.1319, 0.4357, 0.3152], ["Nb", 0.9183, 0.7078, 0.0191], ["N", 0.6587, 0.2426, 0.7333], ["N", 0.0023, 0.521, 0.5758], ["Sn", 0.1538, 0.8837, 0.8537], ["Sn", 0.0477, 0.1982, 0.5309], ["Nb", 0.9763, 0.6844, 0.6922], ["O", 0.272, 0.5146, 0.924], ["Sn", 0.2791, 0.3664, 0.2557], ["O", 0.3279, 0.3129, 0.8742], ["N", 0.1794, 0.3032, 0.5596], ["O", 0.4021, 0.7544, 0.313], ["O", 0.0748, 0.8332, 0.6927], ["O", 0.6, 0.6966, 0.1992], ["N", 0.9255, 0.5456, 0.0513], ["O", 0.8096, 0.3203, 0.5991], ["N", 0.5134, 0.6835, 0.5125], ["N", 0.8144, 0.0916, 0.7733], ["N", 0.1132, 0.954, 0.3301], ["O", 0.3442, 0.5251, 0.2241], ["N", 0.5126, 0.0075, 0.6043], ["N", 0.7111, 0.4642, 0.4691], ["O", 0.9042, 0.0855, 0.1232], ["Sn", 0.8823, 0.4282, 0.4677], ["N", 0.9301, 0.7704, 0.1821], ["O", 0.5169, 0.2749, 0.536], ["O", 0.8661, 0.8535, 0.7331], ["O", 0.1037, 0.6194, 0.7485], ["O", 0.7614, 0.6739, 0.6505], ["O", 0.9662, 0.757, 0.5081], ["O", 0.6724, 0.5384, 0.0248], ["O", 0.8571, 0.3524, 0.1705], ["O", 0.0409, 0.7861, 0.9547], ["O", 0.3055, 0.3168, 0.0926], ["O", 0.6569, 0.0466, 0.0865], ["N", 0.7332, 0.7049, 0.4051], ["O", 0.5936, 0.9302, 0.3464], ["O", 0.0257, 0.0158, 0.8671], ["Nb", 0.3901, 0.4731, 0.8038], ["Nb", 0.5912, 0.676, 0.0393], ["O", 0.8121, 0.4061, 0.8404], ["N", 0.3073, 0.8935, 0.9596], ["O", 0.9188, 0.2237, 0.9256], ["N", 0.7293, 0.1822, 0.3356], ["Nb", 0.6575, 0.6086, 0.5467], ["O", 0.1388, 0.7313, 0.3617], ["Nb", 0.1896, 0.3626, 0.9688], ["Nb", 0.5904, 0.2765, 0.8962], ["Sn", 0.1029, 0.8833, 0.5004], ["Nb", 0.025, 0.147, 0.0069], ["N", 0.4944, 0.151, 0.9101], ["O", 0.1056, 0.0268, 0.1082], ["O", 0.302, 0.1046, 0.492], ["O", 0.9858, 0.2314, 0.6962], ["Nb", 0.2967, 0.5953, 0.0892], ["O", 0.0684, 0.2966, 0.0873], ["O", 0.2421, 0.0214, 0.7585], ["Sn", 0.1535, 0.4555, 0.666], ["Sn", 0.7331, 0.7727, 0.8086], ["O", 0.2354, 0.7384, 0.1429]]}, "run_times": ["r²SCAN and HSE06 on the channel's crystal in our DFT code (4 atoms): 11 s on 16 vCPUs (Intel Xeon).", "melt, quench and vibrations of the glass with PET-MAD, 6 runs (106 atoms): 1,125 to 1,797 s each on 4 vCPUs (AMD EPYC, Intel Xeon).", "r²SCAN relaxation of the glass in our DFT code, 6 runs (106 atoms): 286 to 927 s each on 16 vCPUs (AMD EPYC, Intel Xeon).", "levels of the glass in our DFT code, once with HSE06 and twice with dielectric-dependent PBE0, 6 runs (106 atoms): 272 to 722 s each on 16 vCPUs (AMD EPYC, Intel Xeon).", "melt and quench of the insulator on the channel with PET-MAD, 10 runs (288 atoms): 633 to 1,055 s each on 16 vCPUs (AMD EPYC, Intel Xeon).", "r²SCAN relaxation of the stack in our DFT code, 10 runs (378 atoms): 622 to 1,658 s each on 16 vCPUs (AMD EPYC, Intel Xeon)."]}